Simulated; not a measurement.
{"formula": "KAg2MnCl8", "space_group": "P-1", "property": "effective masses", "method": {"name": "r²SCAN+U+rVV10 without spin–orbit coupling or phonons, as the bare bands' conductivity masses, averaged over each edge's carriers at 300 K", "program": "The DFT code and BoltzTraP2 26.3.1", "known_error": "We have no test on magnets, whose masses depend strongly on the functional and the U."}, "notes": ["A carrier's mass is the harmonic mean over directions.", "The distance to the next band is the least at one k-point, among the states within 0.1 eV of the edge.", "The moments are held in their order, which a real crystal may have lost at 300 K. Another order, even of nearly the same energy, can halve or double a heavy mass.", "Values are capped at 50 mₑ. A heavier mass is only rough, and the interpolation's noise can make it far too light.", "These masses can depend strongly on the U, and with the same U two codes differed by a quarter in one of our tests. Real carriers in such a crystal may hop as small polarons, which are left out.", "The remaining notes are on the crystal's structure and ground state.", "r²SCAN+U+rVV10 can choose the wrong magnetic order, or give one to a crystal that really has none."], "caution": "Some of these results are doubtful; see the notes after them.", "values": {"electron_mass_mₑ": 1.4, "electron_masses_by_direction_mₑ": {"at 20° from [1−1−1]": 0.5, "at 4° from [111]": 14, "at 14° from [1−11]": "over 50"}, "electron_density_of_states_mass_mₑ": 4.9, "effective_density_of_conduction_states_at_300_K_per_cm3": 2.8e+20, "distance_to_the_next_conduction_band_of_its_spin_eV": 0.2, "hole_mass_mₑ": 3.0, "hole_masses_by_direction_mₑ": {"along [1−1−1]": 1.4, "at 23° from [111]": 3.6, "at 14° from [1−11]": "over 50"}, "hole_density_of_states_mass_mₑ": 6.4, "effective_density_of_valence_states_at_300_K_per_cm3": 4.1e+20, "distance_to_the_next_valence_band_of_its_spin_eV": 0.11}, "structure": {"cell": {"a": 6.336, "b": 6.476, "c": 8.055, "alpha": 98.49, "beta": 115.43, "gamma": 80.15}, "sites": [["K", "1a", 0, 0, 0], ["Ag", "2i", 0.4593, 0.3866, 0.7652], ["Mn", "1b", 0, 0, 0.5], ["Cl", "2i", 0.1539, 0.2747, 0.4583], ["Cl", "2i", 0.2422, 0.7406, 0.3537], ["Cl", "2i", 0.2236, 0.4941, 0.9485], ["Cl", "2i", 0.315, 0.9521, 0.7778]], "relaxed_in": "r²SCAN+U+rVV10 (U = 1.7 eV on Mn)", "starting_structure": "a calculated one from the Alexandria database"}, "ground_state": {"method": "r²SCAN+U+rVV10", "program": "dft", "energy_above_hull_meV_per_atom": 57, "magnetic_order": "antiferromagnetic"}, "notes_on_the_results": {"notes": ["Electrons: 0.50 mₑ at 20° from [1−1−1], 14.3 at 4° from [111] and 250 at 14° from [1−11], with a harmonic mean of 1.44. Their density-of-states mass, with all bands and valleys, is 4.94 mₑ. At the edge's own wavevector, the next band of its spin lies 0.36 eV higher. Among the states within 0.1 eV of the edge, that vertical distance falls to about 0.20 eV.", "Holes: 1.37 mₑ along [1−1−1], 3.63 at 23° from [111] and 120 at 14° from [1−11], with a harmonic mean of 2.96. Their density-of-states mass, with all bands and valleys, is 6.42 mₑ. At the edge's own wavevector, the next band of its spin lies 0.31 eV lower. Among the states within 0.1 eV of the edge, that vertical distance falls to about 0.11 eV.", "The gap of these bands, 0.37 eV, is well under HSE06's, 1.23, but HSE06 can overstate the gaps of such compounds, so either may be the nearer.", "The real crystal may be a metal, without these band edges.", "The magnetic cell is twice as large as the crystal's primitive cell. That folds the bands, so the next band can be the same one, brought from another wavevector.", "The remaining notes are on the crystal's structure and ground state.", "The crystal's relaxation moved far from the starting structure.", "Started from a learned potential's guess instead, DFT relaxes the crystal into another form, with space group P-1 and 25.04 Å³ per atom, which is 12 meV per atom lower, and which the energy above the hull doesn't count.", "The crystal has moments on Ag, which has no U, and in our tests on such compounds the gap in r²SCAN+U+rVV10 was typically a third of HSE06's."]}, "run_times": {"this_property": ["r²SCAN+U+rVV10 single point with band energies, 6 runs (24 atoms, 72 k-points, spin-polarised): from 38 s (bands at 1 k-point) to 4.7 min (bands at 320 k-points) on 16 vCPUs (Intel Xeon), summing to 14 min.", "BoltzTraP2, band interpolation and Boltzmann transport (24 atoms, 8 bands, 577 irreducible k-points): 4 s on 4 vCPUs (AMD EPYC).", "Together these used 3.6 vCPU-hours."]}}